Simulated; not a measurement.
{"property": "binding energies and charge levels of a defect pair", "host": "rutile SnO₂", "formula": "SnO2", "space_group": "P4_2/mnm", "defect": "Al on a site of Sn next to Nb on a site of Sn", "symbol": "Al_Sn–Nb_Sn", "method": "The defects' values and the gaps are calculated by DFT, and not measured. The main ones are the hybrid HSE06's, with PBE0's and r²SCAN's beside them where those were obtained. The program is the DFT code, a plane-wave PAW code, at 420 eV, with one mean-value k-point in each supercell. In every functional the cell is held at r²SCAN's lattice, and the host's sites and the distances between them are r²SCAN's. At each charge r²SCAN relaxed many starts in the small cell (sites, bonds made or broken, spins and random moves), and the best of those in the main cell. HSE06 then relaxed the best few at the charges that might be stable, with further starts where a carrier might settle on one atom. PBE0, whose gap is wider, relaxed HSE06's lowest states again. Charged cells have Kumagai and Oba's correction (Phys. Rev. B 89, 195205), by our own code, with the static permittivity. Band edges are the perfect crystal's in the same functional, a hybrid's from a coarse mesh plus r²SCAN's change to a fine one, and they aren't shifted to the measured gap. As a check of the size, r²SCAN's lowest structures were relaxed again in the large cell. There is no spin–orbit coupling, dispersion term or vibrational energy. Each run's spin is collinear and fixed. Open shells with no net spin were tried only on dangling bonds in a covalent crystal, or where some moments had turned over by themselves. Holes on separate anions were mostly tried only with parallel spins, so their net spin is undecided.", "known_error": "Against 60 measured levels of pairs, most of them in Si and none a deep one in an oxide, this method's HSE06 missed by 0.09 eV on average and by at most 0.42, so close levels or spins may be in the wrong order, and 14 of the 60 came out metastable or at or beyond a band's edge. Against 18 measured binding energies HSE06 missed by 0.21 eV on average and by at most 0.74, nearly always binding too strongly. Other functionals' values weren't checked against measurements. Levels in wide-gap oxides and nitrides are probably less sure, since they move with the share of exact exchange. The large cell moved about 95% of r²SCAN's levels and bindings by 0.09 eV or less, though it tends to move a layered host's further. Searching 61 defects again, with three times the random moves, found a lower state in HSE06 for 5 of them, by 0.2 to 0.5 eV, and at 7 of 183 stable charges.", "definitions": "The two parts are nearest neighbours of their kinds of site, and an interstitial lies beside its partner or on an atom beside it. A binding energy is the separate parts' energy less the pair's, so it's positive where they attract. At a fixed charge the parts share it in the cheapest way that their counted states allow, which may leave a hole (h⁺) or an electron (e⁻) to the crystal. At a given Fermi level each has its own stable charge, and electrons come and go at that level. A neutral defect is the lowest of its neutral state and its charged ones with their carriers given to the crystal, at the band's edge or self-trapped. Each charge has the lowest sites, shape and spin that were found for it, so a level may join states on unlike sites. Levels are thermodynamic. Stable charges, structures and unlabelled values are HSE06's. A level at or just beyond an edge is of a localised state, and may lie inside the real gap, above all where HSE06's is too narrow. Another functional's values are for the same charges, from its own valence band, and may lie outside its own gap. They're left out where no such state was obtained in it, or its lowest isn't counted. A state isn't counted if a carrier has over 30% of its weight spread on the far half of the atoms, so shallow, hydrogen-like levels are missing, and such a donor or acceptor shows as charged across the gap. Nor is one in which the host breaks down at an extreme charge, by joining its anions with more holes than the parts bring or by further atoms leaving their sites, though most that have a milder charge's shape do count, as do most pairs with v_O at +2. Such states weren't searched in full. A state's energy is its cell's less the perfect cell's, with its electrons exchanged at the valence band's top and no reservoir for its atoms. Its nearest atoms are in Å from its middle. An atom's moment is the spin in its share of the cell, which can be a neighbour's dangling bond's. A small v is a vacancy.", "notes_with_values_in_HSE06_unless_they_name_another_method": [], "band_gap_eV": {"HSE06": 2.84, "PBE0": 3.55, "r2SCAN": 1.77}, "binding_energies": {"at_fixed_charge": [{"reaction": "Al_Sn(0) + Nb_Sn(+1) → Al_Sn–Nb_Sn(+1)", "binding_eV": {"HSE06": 0.15, "PBE0": 0.15}}, {"reaction": "Al_Sn(-1) + Nb_Sn(+1) → Al_Sn–Nb_Sn(0)", "binding_eV": {"HSE06": 0.52, "PBE0": 0.52, "r2SCAN": 0.51, "r2SCAN_in_the_large_cell": 0.52}}], "by_fermi_level_in_HSE06": [{"fermi_level": "the valence band's top", "reaction": "Al_Sn(+1) + Nb_Sn(+1) + e⁻ → Al_Sn–Nb_Sn(+1)", "binding_eV": {"HSE06": -0.13}}, {"fermi_level": "mid-gap", "reaction": "Al_Sn(-1) + Nb_Sn(+1) → Al_Sn–Nb_Sn(0)", "binding_eV": {"HSE06": 0.52}}, {"fermi_level": "the conduction band's bottom", "reaction": "Al_Sn(-1) + Nb_Sn(+1) → Al_Sn–Nb_Sn(0)", "binding_eV": {"HSE06": 0.52}}], "between_neutral_defects_in_HSE06": {"binding_eV": {"HSE06": 2.61}, "with_their_carriers_in_the_crystal": ["Nb_Sn(+1)"]}, "further_apart_in_r2SCAN": {"charge": 0, "about": "Some pairings beyond nearest neighbours, on the nearest pair's kinds of site, each relaxed once at its spin, with no search. A negative energy means that it's bound more strongly.", "pairings": [{"sites_apart_Å": 4.76, "energy_above_the_nearest_pair_eV": {"r2SCAN": 0.21}}]}}, "stable_charges_in_HSE06": [1, 0], "charge_transition_levels": [{"transition": "(+1/0)", "above_valence_band_eV": {"HSE06": 0.38, "PBE0": 0.77}, "below_conduction_band_in_HSE06_eV": 2.46}], "parts_alone": {"Al_Sn": {"stable_charges_in_HSE06": [1, 0, -1], "charge_transition_levels": [{"transition": "(+1/0)", "above_valence_band_eV": {"HSE06": 0.28, "PBE0": 0.67, "r2SCAN": -0.17, "r2SCAN_in_the_large_cell": -0.14}, "below_conduction_band_in_HSE06_eV": 2.57}, {"transition": "(0/-1)", "above_valence_band_eV": {"HSE06": 0.75, "PBE0": 1.14, "r2SCAN": 0.2, "r2SCAN_in_the_large_cell": 0.2}, "below_conduction_band_in_HSE06_eV": 2.09}]}, "Nb_Sn": {"stable_charges_in_HSE06": [1], "charge_transition_levels": []}}, "states": [{"method": "HSE06", "charge": 2, "stable_for_fermi_levels_eV": null, "net_spin_μB": 2, "structure": "One Al lies on a 6-fold site of Sn, with 6 O at 1.82 to 2.07 Å. One Nb lies on a 6-fold site of Sn, with 6 O at 1.93 to 2.05 Å. Those two atoms are 3.05 Å apart. Its largest moments, in μB, are 0.91 on O and 0.91 on O.", "energy_eV": {"HSE06": 6957.954}, "of_which_Kumagai_Oba_correction_eV": 0.314}, {"method": "HSE06", "charge": 1, "stable_for_fermi_levels_eV": [0.0, 0.38], "net_spin_μB": 1, "structure": "One Al lies on a 6-fold site of Sn, with 6 O at 1.90 to 2.17 Å. One Nb lies on a 6-fold site of Sn, with 6 O at 1.89 to 2.08 Å. Those two atoms are 3.07 Å apart. Its largest moments, in μB, are 0.88 on O.", "energy_eV": {"HSE06": 6957.909}, "of_which_Kumagai_Oba_correction_eV": 0.008, "nearest_atoms": ["Al 0.07 -0.07 -1.53", "Nb -0.07 0.07 1.53", "O -0.94 0.94 0.10", "O 0.85 -0.85 -3.07", "O 0.84 -0.84 0.03", "O -1.42 -1.30 -1.56", "O 1.29 1.42 -1.56", "O 1.37 1.47 1.64", "O -1.46 -1.37 1.64", "O -0.94 0.94 -2.99", "O -0.95 0.95 3.14", "O 0.85 -0.85 3.16"], "next_state_found": {"method": "HSE06", "higher_by_eV": {"HSE06": 0.02}, "net_spin_μB": 1, "structure": "One Al lies on a 6-fold site of Sn, with 6 O at 1.84 to 2.09 Å. One Nb lies on a 6-fold site of Sn, with 6 O at 1.94 to 2.06 Å. Those two atoms are 3.13 Å apart. Its largest moments, in μB, are 0.89 on O."}}, {"method": "HSE06", "charge": 0, "stable_for_fermi_levels_eV": [0.38, 2.84], "net_spin_μB": 0, "structure": "One Al lies on a 6-fold site of Sn, with 6 O at 1.91 to 2.11 Å. One Nb lies on a 6-fold site of Sn, with 6 O at 1.92 to 2.08 Å. Those two atoms are 3.14 Å apart.", "energy_eV": {"HSE06": 6958.29}, "of_which_Kumagai_Oba_correction_eV": 0, "nearest_atoms": ["Al 0.00 0.00 -1.57", "Nb 0.00 0.00 1.57", "O 0.89 -0.89 -3.00", "O -0.89 0.89 -3.00", "O -0.89 0.89 0.12", "O 0.89 -0.89 0.12", "O 1.38 1.38 -1.47", "O -1.38 -1.38 -1.47", "O -1.42 -1.41 1.70", "O 1.42 1.41 1.70", "O -0.90 0.90 3.22", "O 0.90 -0.90 3.22"], "next_state_found": {"method": "HSE06", "higher_by_eV": {"HSE06": 0.09}, "net_spin_μB": 0, "structure": "One Al lies on a 6-fold site of Sn, with 6 O at 1.88 to 2.22 Å. One Nb lies on a 6-fold site of Sn, with 6 O at 1.88 to 2.10 Å. Those two atoms are 3.73 Å apart."}}], "search": {"charges_tried": [-2, -1, 0, 1, 2, 3], "r2SCAN_relaxations_in_the_small_cell": 276, "r2SCAN_relaxations_in_the_main_cell": 21, "HSE06_relaxations": 13}, "host_crystal": {"lattice": "relaxed in r²SCAN", "primitive_cell_Å": ["0.0000 0.0000 3.2003", "4.7600 0.0000 0.0000", "0.0000 4.7600 0.0000"], "atoms_Å": ["Sn 0.0000 0.0000 0.0000", "Sn 2.3800 2.3800 1.6002", "O 1.4560 1.4560 0.0000", "O 3.3040 3.3040 0.0000", "O 0.9240 3.8361 1.6002", "O 3.8361 0.9240 1.6002"], "static_permittivity_in_r2SCAN_xx_yy_zz": [11.9, 11.9, 9.6], "supercells": {"small": {"atoms": 72, "nearest_image_Å": 9.6}, "main": {"atoms": 120, "nearest_image_Å": 12.4, "matrix": [[-2, 2, -1], [2, -1, -2], [-2, -2, 1]], "k_point": [0.188, -0.23, 0.25]}, "large": {"atoms": 288, "nearest_image_Å": 16.5}}}, "run_times": ["search of many r²SCAN relaxations, four at a time, in the small cell, 9 runs (72 atoms): 310 to 1,402 s each on 16 vCPUs (AMD EPYC).", "r²SCAN relaxation, in the main cell, 24 runs: 39 to 310 s each on 8 vCPUs (AMD EPYC).", "HSE06 band edges, in the primitive cell (6 atoms): 9 s on 32 vCPUs (AMD EPYC).", "r²SCAN band edges, in the primitive cell, 2 runs (6 atoms): 8 s each on 32 vCPUs (AMD EPYC).", "HSE06 relaxation, in the main cell, 14 runs: 6 to 20 s each on one H100.", "r²SCAN relaxation, in the large cell, 4 runs: 4 to 9 s each on one H100.", "PBE0 relaxation, in the main cell, 4 runs: 5 to 8 s each on one H100.", "PBE0 band edges, in the primitive cell (6 atoms): 8 s on 32 vCPUs (AMD EPYC)."]}